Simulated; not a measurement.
{"formula": "Cs2NaLuAs2", "space_group": "Ibam", "property": "refractive index and optical absorption", "method": {"name": "r²SCAN+rVV10 by independent particles, moved to HSE06's gap, without excitons, local fields, phonons or spin–orbit coupling", "program": "dft", "known_error": "In our tests on 54 crystals with direct gaps over 1.2 eV, it missed the refractive index measured below the gap by 3% on average, while Abbe numbers were about a quarter too high, and absorption near the edge was often only half the measured."}, "notes": ["The onsets share the error of HSE06's gap. In our tests on 150 semiconductors to which it gave 1 to 4 eV, HSE06 missed the measured gap by 0.3 eV on average, and was up to about 1 eV too narrow in ionic ones.", "Coordinates of k are in the reciprocal axes of the conventional cell.", "The remaining notes are on the crystal's structure and ground state.", "The gap in r²SCAN+rVV10 is typically 20 to 30% too narrow, by our tests."], "values": {"refractive_index_at_long_wavelengths": 2.43, "electronic_permittivity": 5.92, "refractive_index_at_589_nm": 2.77, "refractive_index_at_589_nm_by_polarisation": {"along a": 2.64, "along b": 2.72, "along c": 2.94}, "birefringence_at_long_wavelengths": 0.137, "birefringence_at_589_nm": 0.299, "abbe_number": null, "onset_of_direct_absorption_at_1_per_μm_eV": 2.34, "onset_above_band_gap_eV": 0.4, "onset_of_direct_absorption_at_10_per_μm_eV": 2.79, "direct_absorption_at_589_nm_per_μm": 0, "efficiency_of_an_ideal_solar_cell_0.5_μm_thick_by_direct_absorption_percent": 12.4}, "structure": {"cell": {"a": 7.107, "b": 16.371, "c": 7.018}, "sites": [["Cs", "8j", 0.21, 0.1828, 0], ["Na", "4a", 0, 0, 0.25], ["Lu", "4b", 0.5, 0, 0.25], ["As", "8j", 0.2187, 0.4103, 0]], "relaxed_in": "r²SCAN+rVV10", "starting_structure": "a guess, made by putting other elements into another crystal's structure, and relaxing or resizing it with learned potentials"}, "ground_state": {"method": "r²SCAN+rVV10", "program": "dft", "energy_above_hull_meV_per_atom": 0, "magnetic_order": "none"}, "notes_on_the_results": {"notes": ["Every transition is moved up by 0.35 eV, which makes the least direct gap 2.33 eV, as in HSE06. The band gap in HSE06 is 1.95 eV, and without phonons nothing is absorbed between the two.", "The transition across r²SCAN+rVV10's least direct gap, at a point near k = (0.52, 0, 0), is weak: its Kane energy 2|p|²/m is 0.15 eV, as a mean over polarisations (0.00 along a, 0.45 along b and 0.00 along c). The first transition at that point whose mean Kane energy is 1 eV or more lies 0.47 eV higher.", "Some polarisation reaches 1 per μm at 2.33 eV, and at 2.64 eV all of them do, a spread of 0.31 eV. By axis, it is first reached at 2.64 eV along a, 2.35 eV along b and 2.33 eV along c.", "Up to 9 eV, the mean ε₂, smoothed by 0.1 eV, has peaks of 7.8 at 3.4 eV and 9.7 at 4.8 eV.", "The mean index rises by 0.3703 from 656 to 486 nm, for an Abbe number of 4.8, which doesn't count, since the crystal absorbs at or near those wavelengths.", "Sunlight (AM1.5G) offers 15.8 mA/cm² above the band gap of 1.95 eV, of which a film 500 nm thick on a mirror, with no reflection at its front, absorbs 8.2 by direct transitions. With only the radiative loss of a perfect absorber with that gap, a film's efficiency would be 12.4%. With so indirect a gap a real film also absorbs with a phonon's help, as silicon does, and could be far more efficient."]}, "run_times": {"this_property": ["HSE06 single point with band energies (12 atoms, 32 k-points, bands at 2 k-points): 27 s on 16 vCPUs (Intel Xeon).", "r²SCAN+rVV10 single point with independent-particle optics (12 atoms, 48 k-points, 163 bands, k·p interpolation between the k-points): 2.4 min on 4 vCPUs (Intel Xeon).", "r²SCAN+rVV10 single point with independent-particle optics (12 atoms, 48 k-points, 1 k-point for the optics, 35 empty bands): 85 s on 4 vCPUs (Intel Xeon).", "Together these used 22 vCPU-minutes."]}}